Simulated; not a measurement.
{"formula": "C12H12BIN2O3", "space_group": "P-1", "property": "orbital make-up of the electronic states", "method": {"name": "r²SCAN+rVV10, with Löwdin's projections of the states", "program": "our DFT code", "known_error": "In our tests on 61 crystals, our DFT code and VASP agreed within 0.05 eV on a centre and 1 point on a share nine times in ten, but another choice of orbitals often changes a share by 10 to 60% of itself, and typically moves a centre by 0.1 eV, or by 0.3 for an early metal's d and 0.7 for a metal's p."}, "notes": ["Our DFT code projects the states on free atoms' orbitals, made orthogonal by Löwdin's method, and our own script averages over energy, so counts and shares are approximate.", "A shell's centre is the mean energy of the middle 80% of its filled states, over all its element's atoms, and its marks are the means around their 10% and 90% points. Its count includes its share of the bonds, so a formally empty shell has one too.", "What a shell has below the lowest energy that is counted, as in the 2s bands of N, O and F, is left out, so its count can be short.", "Energies are from the valence-band top, and states are counted down to −12 eV. A shell may have gaps between its marks, so its centre is a mean and needn't be a level. Weight in a distant band can pull a mark far out, and the centre too.", "The shares of the highest filled and the lowest empty state are means over any states that are degenerate with them. Those within 0.3 eV can differ, since a flatter band nearby can outweigh that state.", "The rest of the states lies in shells that aren't named, such as most elements' outer s, or in no orbital, as between the atoms.", "These states are calculated without spin–orbit coupling, which would split I 5p.", "The remaining notes are on the crystal's structure and ground state.", "In a crystal of molecules, the gap in r²SCAN+rVV10 was typically 35 to 45% narrower than by G₀W₀ in our tests."], "values": {"filled_shells": {"C 2p": {"electrons_per_atom": 2.8, "centre_eV": -4.78, "lower_mark_eV": -9.6, "upper_mark_eV": -1.1}, "H 1s": {"electrons_per_atom": 0.6, "centre_eV": -6.24, "lower_mark_eV": -9.9, "upper_mark_eV": -2.9}, "B 2p": {"electrons_per_atom": 1.3, "centre_eV": -4.81, "lower_mark_eV": -8.1, "upper_mark_eV": -2.2}, "O 2p": {"electrons_per_atom": 4.9, "centre_eV": -3.75, "lower_mark_eV": -8.0, "upper_mark_eV": -1.3}, "N 2p": {"electrons_per_atom": 3.8, "centre_eV": -4.91, "lower_mark_eV": -9.9, "upper_mark_eV": -1.1}, "I 5p": {"electrons_per_atom": 5.0, "centre_eV": -1.39, "lower_mark_eV": -4.2, "upper_mark_eV": -0.2}}, "shares_within_0.3_eV_of_the_valence_band_top_percent": {"C 2p": 51, "I 5p": 44, "O 2p": 3, "N 2p": 1, "the rest": 1}, "shares_within_0.3_eV_of_the_conduction_band_bottom_percent": {"C 2p": 63, "N 2p": 26, "O 2p": 7, "the rest": 4}, "shares_of_the_highest_filled_state_percent": {"C 2p": 50, "I 5p": 45, "O 2p": 4, "the rest": 1}, "shares_of_the_lowest_empty_state_percent": {"C 2p": 63, "N 2p": 25, "O 2p": 6, "the rest": 4}}, "structure": {"cell": {"a": 5.083, "b": 11.006, "c": 11.958, "alpha": 77.78, "beta": 84.65, "gamma": 77.61}, "sites": [["C", "2i", 0.0225, 0.4435, 0.1761], ["C", "2i", 0.0565, 0.3958, 0.3017], ["C", "2i", 0.0766, 0.7299, 0.5217], ["C", "2i", 0.1028, 0.6873, 0.6385], ["C", "2i", 0.2, 0.1188, 0.0055], ["C", "2i", 0.2382, 0.4325, 0.362], ["C", "2i", 0.2391, 0.067, 0.1207], ["C", "2i", 0.2481, 0.386, 0.4791], ["C", "2i", 0.3526, 0.2039, 0.942], ["C", "2i", 0.4144, 0.8108, 0.8856], ["C", "2i", 0.4331, 0.1035, 0.1738], ["C", "2i", 0.4543, 0.7626, 1.0011], ["H", "2i", 0.0484, 0.0916, 0.9633], ["H", "2i", 0.089, 0.2754, 0.6795], ["H", "2i", 0.1219, -0.0006, 0.1681], ["H", "2i", 0.1973, 0.7949, 0.4721], ["H", "2i", 0.2454, 0.7183, 0.6823], ["H", "2i", 0.2162, 0.5071, 0.0265], ["H", "2i", 0.2639, 0.7823, 0.8441], ["H", "2i", 0.3063, 0.721, 0.2295], ["H", "2i", 0.3642, 0.4988, 0.3205], ["H", "2i", 0.3291, 0.6979, 0.0472], ["H", "2i", 0.3825, 0.4131, 0.5307], ["H", "2i", 0.4165, 0.4653, 0.1452], ["B", "2i", 0.3151, 0.255, 0.8106], ["O", "2i", 0.0758, 0.2581, 0.766], ["O", "2i", 0.1953, 0.5531, 0.8655], ["O", "2i", 0.4824, 0.7039, 0.2619], ["N", "2i", 0.0938, 0.3071, 0.5365], ["N", "2i", 0.2309, 0.4812, 0.1135], ["I", "2i", 0.4875, 0.9773, 0.6537]], "relaxed_in": "r²SCAN+rVV10", "starting_structure": "a measured one from the Crystallography Open Database"}, "ground_state": {"method": "r²SCAN+rVV10", "program": "our DFT code", "energy_above_hull_meV_per_atom": 232, "magnetic_order": "none"}, "run_times": {"this_property": ["Our DFT code, r²SCAN+rVV10 single point with density of states (62 atoms, 45 k-points, 330-point k-mesh for the density of states): 3.9 min on 16 vCPUs (Intel Xeon)."]}}